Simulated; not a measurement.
{"formula": "KCuAlF6", "space_group": "Pnma", "property": "relaxed structure and formation energy", "method": {"name": "r²SCAN+U (U = 3 eV on Cu)", "program": "dft", "known_error": "On oxides, oxysalts and halides of mono- and divalent Cu in our tests, each left out of the fit of its elements' energies, it missed measured formation enthalpies by 0.02 eV per atom on average. Its competing phases and elements may have used any of our builds. Put on one zero, their energies agreed within 0.13 meV per atom in nine of ten, but about one magnetic run in fifty ended in another state."}, "notes": ["A learned potential took the relaxation's first steps, and DFT finished it. No distortion of lower symmetry was looked for, except any that an order of spins or orbitals brings, so the crystal may be unstable against one.", "The hull is built from a list of measured and predicted phases of these elements, in the same method. Most of those were relaxed by a learned potential and then loosely by DFT, which in a few left the potential's cell as it was.", "The energies of the metals with a U, and of O₂, F₂ and Cl₂, each have a shift that is fitted to measured formation enthalpies.", "A label such as F1 counts that element's sites, in the structure's order.", "The formation energy is relative to bcc K, Cu's fitted energy, fcc Al and F₂'s fitted energy.", "Our list of phases has no other structure of this formula, so none was compared.", "In our tests on five chlorides and bromides, the gap in r²SCAN with a U was up to 1.5 eV too narrow. We have tested no fluoride, whose gap may be several eV too narrow.", "r²SCAN+U can choose the wrong magnetic order, or give one to a crystal that really has none."], "caution": "Some of these results are doubtful; see the notes after them.", "values": {"formation_energy_eV_per_atom": -3.084, "energy_above_hull_meV_per_atom": 0, "band_gap_eV": 3.12, "gap_is_direct": true, "least_direct_gap_eV": 3.12, "density_g_per_cm3": 3.55, "volume_Å3_per_atom": 12.65, "magnetic_order": "antiferromagnetic", "kind_of_order_is_decided_in_this_method": true, "net_moment_μB_per_formula_unit": 0.0, "dimensions_of_bonding": 3, "is_polar": false, "nearest_neighbours_Å": {"Al–F": 1.79, "Cu–F": 1.88, "K–F": 2.79}, "neighbours": {"K": "10 F at 2.79 to 3.14 Å [3 more F at 3.56 to 3.59 Å]", "Cu": "6 F (2 at 1.88, 2 at 2.10 and 2 at 2.14 Å) [CuF₆ octahedron, uneven bonds, angles 78 to 121°]", "Al": "6 F (2 at 1.79, 2 at 1.80 and 2 at 1.82 Å) [AlF₆ octahedron]", "F1": "2 Al at 1.82 Å (150° apart) and 1 K at 3.14 Å", "F2": "2 Cu at 1.88 Å (126° apart) and 1 K at 2.79 Å", "F3 and F4": "1 Al at 1.79 to 1.80 Å, 1 Cu at 2.10 to 2.14 Å (Al–F–Cu 118 to 131°) and 2 K at 2.81 to 3.04 Å"}, "shortest_distances_of_other_pairs_Å": {"Cu–Al": 3.33, "Cu–Cu": 3.34, "Al–Al": 3.52, "K–Cu": 3.65, "K–Al": 3.86}, "lowest_mixture_of_other_formulas": [{"formula": "KAlF4", "space_group": "P2_1/m", "share_of_atoms": 0.667, "formation_energy_eV_per_atom": -3.667, "structure_is_from": "the Materials Project"}, {"formula": "CuF2", "space_group": "P2_1/c", "share_of_atoms": 0.333, "formation_energy_eV_per_atom": -1.878, "structure_is_from": "the Materials Project"}], "energy_above_that_mixture_meV_per_atom": -14}, "structure": {"cell": {"a": 6.657, "b": 7.033, "c": 9.728}, "sites": [["K", "4c", 0.0141, 0.25, 0.3812], ["Cu", "4c", 0.1849, 0.25, 0.7378], ["Al", "4a", 0, 0, 0], ["F", "4c", 0.068, 0.25, 0.0135], ["F", "4c", 0.4258, 0.25, 0.8381], ["F", "8d", 0.1139, 0.5091, 0.8323], ["F", "8d", 0.2377, 0.5577, 0.0756]], "relaxed_in": "r²SCAN+U (U = 3 eV on Cu)", "before_relaxation": {"source": "a calculated one from the Materials Project", "space_group": "Pnma", "cell": {"a": 6.737, "b": 7.154, "c": 9.954}, "sites": [["K", "4c", 0.0127, 0.25, 0.3806], ["Cu", "4c", 0.1868, 0.25, 0.7379], ["Al", "4a", 0, 0, 0], ["F", "4c", 0.0643, 0.25, 0.0155], ["F", "4c", 0.4278, 0.25, 0.8364], ["F", "8d", 0.1155, 0.5075, 0.8341], ["F", "8d", 0.238, 0.5552, 0.075]]}}, "notes_on_the_results": {"notes": ["Through its 6 F, Cu shares corners with 2 Cu (Cu–F–Cu 126°) and 4 Al. Through its 6 F, Al shares corners with 4 Cu and 2 Al (Al–F–Al 150°). That count leaves out K.", "The relaxed crystal is itself among the listed phases, one from the Materials Project, and the Materials Project or the COD lists a sample in its space group.", "Occupations of the d shells' natural orbitals, out of 1 for each spin, with U = 3 eV on Cu: Cu, majority 1.00 × 2, 0.99 × 3 and minority 1.00 × 4, 0.18.", "The electrons with a U may settle in several states, and this is the lowest that a search found in this cell.", "The band gap is direct, at the zone-boundary point k = (0.5, 0, 0). Here k is in the reciprocal axes of the conventional cell."]}, "run_times": {"relaxation_and_ground_state": ["The learned potential PET-MAD, first guess at the structure, which DFT may not use (36 atoms): 12 s on 4 vCPUs (Intel Xeon).", "r²SCAN+U single point, 19 runs (spin-polarised): from 13 s (36 atoms, 24 k-points, light settings) to 73 s (36 atoms, 90 k-points) on 16 vCPUs (AMD EPYC), summing to 9.3 min.", "r²SCAN+U single point, 3 runs (36 atoms, light settings): from 23 s (24 k-points) to 58 s (18 k-points, spin-polarised) on 4 vCPUs (AMD EPYC), summing to 2.1 min.", "r²SCAN+U search for the lowest filling of the orbitals, 2 runs (36 atoms, 8 k-points, spin-polarised, light settings): 39 s to 7.0 min each on 4 vCPUs (AMD EPYC).", "r²SCAN+U relaxation (36 atoms, 24 k-points, spin-polarised, 6 steps): 37 s on 16 vCPUs (AMD EPYC).", "r²SCAN+U single point with band energies, 3 runs (36 atoms, 90 k-points, spin-polarised): from 59 s (bands at 13 k-points) to 85 s (bands at 57 k-points) on 16 vCPUs (AMD EPYC), summing to 3.5 min.", "Together these used 4.3 vCPU-hours."]}}